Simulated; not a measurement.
{"formula": "LiTlCo2F8", "space_group": "Cmmm", "property": "refractive index and optical absorption", "method": {"name": "r²SCAN+U by independent particles, moved to HSE06's gap, without excitons, local fields, phonons or spin–orbit coupling", "program": "dft", "known_error": "We have no test on magnets, and in our tests on 54 other crystals with direct gaps over 1.2 eV, it missed the refractive index measured below the gap by 3% on average."}, "notes": ["In a magnet one shift for all transitions is crude, and those within an ion's own shell, which colour many such crystals, are missing. If p, d or f levels of Tl form a band edge, spin–orbit coupling mixes them, which can brighten a weak or forbidden transition, though not one that parity forbids, and can shrink the spread between polarisations.", "The onsets share the error of HSE06's gap. In our tests on 44 magnetic insulators of 3d metals, HSE06 missed the measured gap, mostly an edge of absorption, by 0.7 eV on average, and was usually too wide.", "The remaining notes are on the crystal's structure and ground state.", "In our tests on five chlorides and bromides, the gap in r²SCAN with a U was up to 1.5 eV too narrow. We have tested no fluoride, whose gap may be several eV too narrow.", "r²SCAN+U can choose the wrong magnetic order, or give one to a crystal that really has none."], "caution": "Some of these results are doubtful; see the notes after them.", "structure": {"cell": {"a": 6.794, "b": 6.873, "c": 6.396}, "sites": [["Li", "2a", 0, 0, 0], ["Tl", "2d", 0, 0, 0.5], ["Co", "4l", 0, 0.5, 0.2339], ["F", "4i", 0, 0.3046, 0], ["F", "4j", 0, 0.3197, 0.5], ["F", "8o", 0.2015, 0, 0.2398]], "relaxed_in": "r²SCAN+U (U = 2.3 eV on Co)", "starting_structure": "a calculated one from the Alexandria database"}, "values": {"refractive_index_at_long_wavelengths": 1.61, "electronic_permittivity": 2.59, "refractive_index_at_589_nm": 1.65, "refractive_index_at_589_nm_by_polarisation": {"along a": 1.67, "along b": 1.61, "along c": 1.68}, "birefringence_at_long_wavelengths": 0.059, "birefringence_at_589_nm": 0.072, "abbe_number": null, "onset_of_direct_absorption_at_1_per_μm_eV": 2.92, "onset_above_band_gap_eV": 0.57, "onset_of_direct_absorption_at_10_per_μm_eV": 4.23, "direct_absorption_at_589_nm_per_μm": 0, "efficiency_of_an_ideal_solar_cell_0.5_μm_thick_by_direct_absorption_percent": 7.6}, "ground_state": {"method": "r²SCAN+U", "program": "dft", "energy_above_hull_meV_per_atom": 41, "magnetic_order": "antiferromagnetic"}, "notes_on_the_results": {"notes": ["Every transition is moved up by 0.80 eV, which makes the least direct gap 2.41 eV, as in HSE06. The band gap in HSE06 is 2.36 eV, and without phonons nothing is absorbed between the two.", "The transition across r²SCAN+U's least direct gap is weak: its Kane energy 2|p|²/m is 0.06 eV, as a mean over polarisations (0.03 along a, 0.00 along b and 0.15 along c). That is summed over the 2 transitions within about 0.03 eV of the lowest. No transition at that point up to 3.0 eV higher has a mean Kane energy of 1 eV.", "Direct absorption that is under 1 per μm, but can still matter in a thick piece, begins at the least direct gap of 2.41 eV.", "Some polarisation reaches 1 per μm at 2.50 eV, and at 3.10 eV all of them do, a spread of 0.60 eV. By axis, it is first reached at 2.91 eV along a, 3.10 eV along b and 2.50 eV along c.", "Up to 9 eV, the mean ε₂, smoothed by 0.1 eV, has peaks of 1.1 at 4.4 eV, 0.99 at 6.0 eV, 1.3 at 7.7 eV and 1.4 at 8.8 eV.", "The mean index rises by 0.0429 from 656 to 486 nm, for an Abbe number of 15.2, which doesn't count, since the crystal absorbs at or near those wavelengths.", "Sunlight (AM1.5G) offers 8.1 mA/cm² above the band gap of 2.36 eV, of which a film 500 nm thick on a mirror, with no reflection at its front, absorbs 4.0 by direct transitions. With only the radiative loss of a perfect absorber with that gap, a film's efficiency would be 7.6%.", "The order of its spins splits polarisations that the given structure makes alike, so the spread of the onsets is unsure, and the birefringence may owe something to that order."]}, "run_times": {"this_property": ["HSE06 single point with band energies (24 atoms, 30 k-points, bands at 4 k-points, spin-polarised): 73 s on 16 vCPUs (Intel Xeon).", "r²SCAN+U single point with independent-particle optics (24 atoms, 128 k-points, 193 bands, k·p interpolation between the k-points, spin-polarised): 2.2 min on 16 vCPUs (Intel Xeon).", "r²SCAN+U single point with independent-particle optics (24 atoms, 128 k-points, 1 k-point for the optics, 54 empty bands, spin-polarised): 5.8 min on 16 vCPUs (Intel Xeon).", "Together these used 2.5 vCPU-hours."]}}